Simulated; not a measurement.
{"formula": "HfCrAl", "space_group": "Amm2", "property": "plasma frequency and Fermi velocity", "method": {"name": "r²SCAN", "program": "The DFT code and BoltzTraP2 26.3.1", "known_error": "In our tests on 28 metals, its plasma frequencies missed the measured ones by 13% in the median and were mostly too high, most of all in the magnets Fe and FeSn, at 1.7 and 2.6 times the measured."}, "notes": ["BoltzTraP2 interpolated the bands from 177 irreducible k-points. The sums over the Fermi surface are at 300 K, without spin–orbit coupling. The plasma frequency is Drude's, unscreened. All electrons are taken to have one mean free path λ, which isn't calculated. Correlations that make electrons heavier are left out.", "These are the figures of the magnetic order that is given, and can change much with that order.", "The remaining notes are on the crystal's structure and ground state.", "r²SCAN puts the magnetic metals Cr, Fe and Co too low in energy beside many of their compounds, so one that has been made can seem unstable, most of all where that element is among its competing phases.", "r²SCAN can give a metal moments that are too large, or that the real one lacks, and can choose the wrong order.", "r²SCAN's large moments on Cr made several metals' volumes over 5% too large in our tests."], "values": {"plasma_frequency_eV": 2.05, "rms_fermi_velocity_1e5_m_per_s": 2.01, "resistivity_times_mean_free_path_1e-16_ohm_m2": 25.3, "lowest_plasma_frequency_eV": 2.02, "highest_plasma_frequency_eV": 2.08, "resistivity_times_mean_free_path_along_best_axis_1e-16_ohm_m2": 23.9, "resistivity_times_mean_free_path_along_worst_axis_1e-16_ohm_m2": 26.3, "spin_polarisation_of_current_percent": -17}, "structure": {"cell": {"a": 8.48, "b": 5.352, "c": 8.959}, "sites": [["Hf", "4c", 0.1791, 0, 0], ["Hf", "4c", 0.3085, 0, 0.3332], ["Cr", "2a", 0, 0, 0.4982], ["Cr", "2b", 0.5, 0, 0.8348], ["Cr", "4d", 0, 0.2405, 0.2619], ["Al", "4c", 0.2443, 0, 0.6709], ["Al", "4e", 0.5, 0.243, 0.0794]], "relaxed_in": "r²SCAN", "starting_structure": "a calculated one from the Materials Project"}, "ground_state": {"method": "r²SCAN", "program": "dft", "energy_above_hull_meV_per_atom": 65, "magnetic_order": "ferrimagnetic"}, "notes_on_the_results": {"notes": ["The plasma frequency is 2.08 eV along a, 2.04 along b and 2.02 along c, with a root mean square of 2.05.", "The resistivity times λ is 23.9 × 10⁻¹⁶ Ω m² along a, 25.8 along c and 26.3 along b, with a harmonic mean of 25.3.", "The mean plasma frequency is 1.32 eV for the majority spin and 1.57 eV for the minority spin, which add in squares. In these sums the two spins have 0.35 and 0.32 states per eV and atom, with root-mean-square velocities of 1.78 and 2.23 × 10⁵ m/s. With one relaxation time, the current's spin polarisation is 17%, in favour of the minority spin."]}, "run_times": {"this_property": ["r²SCAN single point with band energies, 3 runs (12 atoms, 480 k-points, spin-polarised): from 47 s (bands at 78 k-points) to 91 s (bands at 320 k-points) on 16 vCPUs (AMD EPYC), summing to 3.2 min.", "BoltzTraP2, band interpolation and Boltzmann transport, 2 runs (12 atoms, 15 bands): 4 s (78 irreducible k-points) and 5 s (177 irreducible k-points) on 4 vCPUs (AMD EPYC).", "Together these used 52 vCPU-minutes."]}}